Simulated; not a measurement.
{"formula": "Y2ZrPd3Al3", "space_group": "Amm2", "property": "optical response and colour of a metal", "method": {"name": "r²SCAN", "program": "dft", "known_error": "In our tests on 21 metals, its reflectance near 633 nm missed the measured one by 4 percentage points in the median, but by 19 to 28 in copper, TiN and AuAl₂, and in an earlier test by 38 in VN."}, "notes": ["The spectrum is that of independent particles, without local fields or spin–orbit coupling. The free electrons' damping isn't calculated, but taken as 0.1 eV. The transitions between bands are smeared by 0.1 eV, and their lifetimes, which would smooth peaks and dips, are left out.", "A reflectance is a flat surface's at normal incidence, and the colour is that of its mirror reflection in daylight. They and ε are means over polarisations. The film is free-standing and has that mean ε, and the sunlight is AM1.5G. The sphere is far smaller than the wavelength, and a value for a range is a mean over photon energy. The dip is the lowest clear local minimum from 390 to 750 nm, and its place is only rough.", "The lowest plasmon is taken as the first energy at which ε₁ rises through zero with an ε₂ under 2, or under 5 if that zero is sharp. The strongest peak of energy loss can lie far higher. Over 8 eV ε₁ often grazes zero, so the plasmon can be many eV wide, and another zero could have counted. Its energy hasn't been tested against measurement."], "structure": {"cell": {"a": 3.758, "b": 12.608, "c": 7.271}, "sites": [["Y", "4d", 0, 0.2067, 0], ["Zr", "2a", 0, 0, 0.3789], ["Pd", "2a", 0, 0, 0.7881], ["Pd", "4e", 0.5, 0.1596, 0.2971], ["Al", "2b", 0.5, 0, 0.0442], ["Al", "4e", 0.5, 0.1189, 0.6645]], "relaxed_in": "r²SCAN", "starting_structure": "a calculated one, made by putting other elements into a structure from the Materials Project or the Crystallography Open Database and relaxing it with the learned potential PET-OMat"}, "values": {"unscreened_plasma_energy_of_free_electrons_eV": 3.69, "least_unscreened_plasma_energy_over_polarisations_eV": 2.6, "polarisation_of_plasmon_and_onset": "along a", "lowest_plasmon_eV": 14.98, "interband_onset_eV": null, "reflectance_percent": {"450 nm": 53, "550 nm": 56, "633 nm": 53, "650 nm": 52}, "permittivity_at_633_nm": {"ε1": 2.9, "ε2": 21}, "dip_in_reflectance": {"wavelength_nm": 690, "reflectance_percent": 52}, "interband_ε2": {"0.5 eV": 35, "0.75 eV": 23, "1 eV": 26, "1.25 eV": 28, "1.5 eV": 23, "2 eV": 21, "3 eV": 12, "5 eV": 8.8}, "colour_CIELAB": {"L*": 79, "a*": -2, "b*": 3, "C*": 4}, "sunlight_absorbed_by_an_opaque_piece_percent": 43, "daylight_through_a_10_nm_film_percent": 22, "width_of_hyperbolic_range_eV": 0.0, "absorption_of_a_small_sphere_in_water_um2_per_um3": {"400 to 700 nm": 16, "700 to 1350 nm": 5.7}, "mean_interband_ε2_from_800_to_2500_nm": 26}, "ground_state": {"method": "r²SCAN", "program": "dft", "energy_above_hull_meV_per_atom": 26, "magnetic_order": "none"}, "notes_on_the_results": {"notes": ["The free electrons' plasma energy is 3.69 eV (5.1 along a, 2.6 along b and 2.8 along c). The plasmon is given for light polarised along a, where the crystal conducts best. That polarisation's ε₁ first rises through zero at 1.64 eV, but with an ε₂ of 17 that is too damped to count as a plasmon. The lowest zero that is sharp, or has little loss, is the plasmon at 14.98 eV.", "Up to 8 eV, the mean ε₂ of the transitions between bands has a local peak of 29 at 1.2 eV. For light polarised along a, the ε₂ of the transitions between bands is already over 1 at 0.3 eV, the lowest energy that is looked at, so no onset is given. A clear window, in which it stays under 1 just above the plasmon, is looked for only where the plasmon lies under 5 eV.", "The absorption of a small sphere of it in water has no strong, clear peak between 0.5 and 5 eV, but rises to 58 μm² per μm³ by 5 eV. The sphere's plasmon needs ε₁ near −3.5 and a small ε₂.", "From 0.73 eV to 1.64 eV, ε₁ is negative for one polarisation and positive for another, and that is the widest of several such stretches. But to count as hyperbolic it has to be larger in size than ε₂ in both, and no such range is 0.05 eV wide. Within that stretch it comes nearest at 0.93 eV, where ε is −18 + 21i along a, 10 + 30i along b and 15 + 27i along c."]}, "run_times": {"this_property": ["r²SCAN single point with independent-particle optics (9 atoms, 360 k-points, 180-point k-mesh for the optics, 132 bands, k·p interpolation between the k-points): 2.1 min on 4 vCPUs (AMD EPYC)."]}}